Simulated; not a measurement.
{"series": "Substitutes for As, and its vacancy, at the 30° Shockley partial (As core) in BAs", "what_changes": "the defect", "about": "These values are gathered from the members' own records, and the series may have further members that aren't given here. A pair of members is compared in the methods that have both. The methods disagree on it if two put it in opposite orders, each by more than any stated margin, and it's otherwise too close to tell if one is within that margin. Signs are counted likewise. A percentage is null where the mean size is within the margin. Agreement between methods doesn't show that they're right.", "quantities": [{"quantity": "the binding energy at the best place found, with the Fermi level at mid-gap unless a note says otherwise, in eV (positive for attraction)", "methods_and_checks": ["Plane-wave PAW DFT, on periodic arrays of dislocations 1 to 4 nm apart. r²SCAN relaxed the structures, and the other methods are single points. This kind of calculation missed its small check against measurements. In Si, r²SCAN binds neutral O 44% and neutral B 90% more strongly than measured, and neutral Au 53% more weakly, though measurements average over sites. A weaker check of sites, mostly against images of nitride alloys, passed with 9 of 10: in eight cases in GaN, AlN and diamond (four from one experiment) r²SCAN puts the solute on the observed side of the core, as its size alone would, and in GaN it picks the dislocation that gathers more Al, but not the one that gathers more Mg. Binding energies in other hosts, and the charge levels, are unchecked."], "members": [{"member": "vacancy", "note": "Its charge is −2 at the core and −1 in the perfect crystal. In r²SCAN the clean cell would itself take up charge at that Fermi level, so the neutral line isn't the true reference there. Its record lists other doubts.", "r²SCAN": 1.65, "HSE06": 1.72, "dielectric-dependent r²SCAN hybrid": 1.73}, {"member": "B", "note": "Its charge is −2 at the core and −2 in the perfect crystal. In r²SCAN the clean cell would itself take up charge at that Fermi level, so the neutral line isn't the true reference there. Its record lists other doubts.", "r²SCAN": 1.48, "HSE06": 1.57, "dielectric-dependent r²SCAN hybrid": 1.56}, {"member": "C", "note": "Its charge is −1 at the core and −1 in the perfect crystal. In r²SCAN the clean cell would itself take up charge at that Fermi level, so the neutral line isn't the true reference there. Its record lists other doubts.", "r²SCAN": 0.85, "HSE06": 0.89, "dielectric-dependent r²SCAN hybrid": 0.88}, {"member": "N", "note": "Its charge is −2 at the core and 0 in the perfect crystal. In r²SCAN the clean cell would itself take up charge at that Fermi level, so the neutral line isn't the true reference there. Its record lists other doubts.", "r²SCAN": 2.22, "HSE06": 2.02, "dielectric-dependent r²SCAN hybrid": 2.21}, {"member": "O", "note": "Its charge is −1 at the core and 0 in the perfect crystal. In r²SCAN the clean cell would itself take up charge at that Fermi level, so the neutral line isn't the true reference there. Its record lists other doubts.", "r²SCAN": 2.65, "HSE06": 2.72, "dielectric-dependent r²SCAN hybrid": 2.71}, {"member": "Si", "note": "Its charge is −1 at the core and −1 in the perfect crystal. In r²SCAN the clean cell would itself take up charge at that Fermi level, so the neutral line isn't the true reference there. Its record lists other doubts.", "r²SCAN": 0.67, "HSE06": 0.73, "dielectric-dependent r²SCAN hybrid": 0.72}, {"member": "P", "note": "In r²SCAN the clean cell would itself take up charge at that Fermi level, so the neutral line isn't the true reference there.", "r²SCAN": 0.17, "HSE06": 0.18, "dielectric-dependent r²SCAN hybrid": 0.18}, {"member": "S", "note": "Its charge is −1 at the core and +1 in the perfect crystal. In r²SCAN the clean cell would itself take up charge at that Fermi level, so the neutral line isn't the true reference there. Its record lists other doubts.", "r²SCAN": 1.89, "HSE06": 1.71, "dielectric-dependent r²SCAN hybrid": 1.88}, {"member": "Ga", "note": "Its charge is −2 at the core and −1 in the perfect crystal. The guest has left its site and is bonded to As, as when it changes places with a neighbour, both at the core and in the perfect crystal. In r²SCAN the clean cell would itself take up charge at that Fermi level, so the neutral line isn't the true reference there. Its record lists other doubts.", "r²SCAN": 1.78, "HSE06": 1.86, "dielectric-dependent r²SCAN hybrid": 1.86}, {"member": "Ge", "note": "Its charge is −1 at the core and −1 in the perfect crystal. In r²SCAN the clean cell would itself take up charge at that Fermi level, so the neutral line isn't the true reference there. Its record lists other doubts.", "r²SCAN": 0.75, "HSE06": 0.81, "dielectric-dependent r²SCAN hybrid": 0.8}, {"member": "Se", "note": "Its charge is −1 at the core and +1 in the perfect crystal. In r²SCAN the clean cell would itself take up charge at that Fermi level, so the neutral line isn't the true reference there. Its record lists other doubts.", "r²SCAN": 1.5, "HSE06": 1.32, "dielectric-dependent r²SCAN hybrid": 1.48}, {"member": "In", "note": "Its charge is −2 at the core and −1 in the perfect crystal. The guest has left its site and is bonded to As, as when it changes places with a neighbour, both at the core and in the perfect crystal. In r²SCAN the clean cell would itself take up charge at that Fermi level, so the neutral line isn't the true reference there. Its record lists other doubts.", "r²SCAN": 1.84, "HSE06": 1.88, "dielectric-dependent r²SCAN hybrid": 1.9}, {"member": "Sb", "note": "In r²SCAN the clean cell would itself take up charge at that Fermi level, so the neutral line isn't the true reference there.", "r²SCAN": 0.36, "HSE06": 0.36, "dielectric-dependent r²SCAN hybrid": 0.36}, {"member": "Te", "note": "Its charge is −1 at the core and +1 in the perfect crystal. In r²SCAN the clean cell would itself take up charge at that Fermi level, so the neutral line isn't the true reference there. Its record lists other doubts.", "r²SCAN": 0.96, "HSE06": 0.78, "dielectric-dependent r²SCAN hybrid": 0.93}, {"member": "Bi", "note": "In r²SCAN the clean cell would itself take up charge at that Fermi level, so the neutral line isn't the true reference there.", "r²SCAN": 0.52, "HSE06": 0.52, "dielectric-dependent r²SCAN hybrid": 0.53}], "agreement": {"margin": 0.03, "all methods": {"on_each_member's_sign": {"agree": 15, "disagree": 0}, "on_each_pair's_order": {"agree": 98, "disagree": 3, "too_close_to_tell": 4}}, "HSE06 against r²SCAN": {"on_each_member's_sign": {"agree": 15, "disagree": 0}, "on_each_pair's_order": {"agree": 98, "disagree": 3, "too_close_to_tell": 4}, "mean_difference": -0.0147, "mean_absolute_difference_as_percent_of_the_mean_size": 6.5, "mean_absolute_difference_in_changes_between_members_as_percent_of_their_mean_size": 13.6}, "dielectric-dependent r²SCAN hybrid against r²SCAN": {"on_each_member's_sign": {"agree": 15, "disagree": 0}, "on_each_pair's_order": {"agree": 102, "disagree": 0, "too_close_to_tell": 3}, "mean_difference": 0.0293, "mean_absolute_difference_as_percent_of_the_mean_size": 3.0, "mean_absolute_difference_in_changes_between_members_as_percent_of_their_mean_size": 5.3}}}]}